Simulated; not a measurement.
{"formula": "La4AgAl", "space_group": "P4/mmm", "property": "relaxed structure and formation energy", "method": {"name": "r²SCAN", "program": "dft", "known_error": "On alloys and other crystals with few anions or none in our tests, it missed measured formation enthalpies by 0.05 eV per atom and volumes by 1.5% on average. Its competing phases and elements may have used any of our builds. Put on one zero, their energies agreed within 0.13 meV per atom in nine of ten, but about one magnetic run in fifty ended in another state."}, "notes": ["The hull is built from a list of measured and predicted phases of these elements, in the same method. Most of those were relaxed by a learned potential and then loosely by DFT, which in a few left the potential's cell as it was.", "In our tests the cohesive energies of 22 transition metals missed by 0.4 eV per atom on average, and a compound carries its elements' errors in proportion.", "The states at the Fermi level are averaged over about 0.1 eV.", "A label such as La1 counts that element's sites, in the structure's order.", "The formation energy is relative to double hcp La, fcc Ag and fcc Al.", "Our list of phases has no other structure of this formula, so none was compared.", "r²SCAN can give a metal moments that are too large, or that the real one lacks, and can choose the wrong order."], "caution": "Some of these results are doubtful; see the notes after them.", "values": {"formation_energy_eV_per_atom": -0.22, "energy_above_hull_meV_per_atom": 42, "cohesive_energy_eV_per_atom": 3.92, "band_gap_eV": 0.0, "states_at_fermi_level_per_eV_per_atom": 0.79, "unenhanced_sommerfeld_coefficient_mJ_per_K2_per_mol_of_atoms": 1.87, "density_g_per_cm3": 6.07, "volume_Å3_per_atom": 31.51, "magnetic_order": "ferromagnetic", "kind_of_order_is_decided_in_this_method": false, "net_moment_μB_per_formula_unit": 2.41, "dimensions_of_bonding": 3, "is_polar": false, "nearest_neighbours_Å": {"La–Al": 3.28, "La–Ag": 3.3}, "neighbours": {"La1": "4 Al at 3.28 Å and 9 La (1 at 3.63, 4 at 3.81 and 4 at 3.87 Å)", "La2": "4 Ag at 3.30 Å and 9 La (1 at 3.71, 4 at 3.81 and 4 at 3.87 Å)", "Ag": "8 La at 3.30 Å [cube]", "Al": "8 La at 3.28 Å [cube]"}, "shortest_distances_of_other_pairs_Å": {"Ag–Ag": 3.87, "Al–Al": 3.87}, "lowest_mixture_of_other_formulas": [{"formula": "La3Al", "space_group": "P6_3/mmc", "share_of_atoms": 0.667, "formation_energy_eV_per_atom": -0.259, "structure_is_from": "the Materials Project"}, {"formula": "LaAg", "space_group": "Pnma", "share_of_atoms": 0.333, "formation_energy_eV_per_atom": -0.268, "structure_is_by_analogy": true}], "energy_above_that_mixture_meV_per_atom": 42}, "structure": {"cell": {"a": 3.866, "c": 12.651}, "sites": [["La", "2g", 0, 0, 0.3566], ["La", "2h", 0.5, 0.5, 0.1467], ["Ag", "1a", 0, 0, 0], ["Al", "1d", 0.5, 0.5, 0.5]], "relaxed_in": "r²SCAN", "before_relaxation": {"source": "a calculated one from the Alexandria database", "space_group": "P4/mmm", "cell": {"a": 3.863, "c": 12.414}, "sites": [["La", "2g", 0, 0, 0.3568], ["La", "2h", 0.5, 0.5, 0.1495], ["Ag", "1a", 0, 0, 0], ["Al", "1d", 0.5, 0.5, 0.5]]}}, "notes_on_the_results": {"notes": ["DFT reaches this structure both by itself and after a learned potential has taken the relaxation's first steps. No distortion of lower symmetry was looked for, except any that an order of spins or orbitals brings, so the crystal may be unstable against one.", "Another state ties with parallel spins, which are shown by convention.", "The magnetic order is undecided, since the lowest states are too close to rank with confidence."]}, "run_times": {"relaxation_and_ground_state": ["The learned potential PET-MAD, first guess at the structure, which DFT may not use (6 atoms): 12 s on 4 vCPUs (Intel Xeon).", "r²SCAN single point, 20 runs: from 10 s (6 atoms, 243 k-points, light settings) to 3.0 min (12 atoms, 100 k-points, spin-polarised, light settings) on 4 vCPUs (Intel Xeon), summing to 16 min.", "r²SCAN single point, 5 runs (12 atoms, spin-polarised): from 32 s to 49 s (both of those: 128 k-points, light settings) on 16 vCPUs (Intel Xeon), summing to 3.3 min.", "r²SCAN relaxation, 5 runs (spin-polarised): from 18 s (6 atoms, 196 k-points, 4 steps) to 60 s (12 atoms, 120 k-points, 4 steps) on 16 vCPUs, summing to 2.4 min.", "r²SCAN relaxation (6 atoms, 100 k-points, spin-polarised, 4 steps): 28 s on 4 vCPUs (Intel Xeon).", "r²SCAN single point with band energies (6 atoms, 512 k-points, bands at 126 k-points, spin-polarised): 11 s on 16 vCPUs (AMD EPYC).", "Together these used 2.7 vCPU-hours."]}}